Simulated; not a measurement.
{"formula": "Al6Ge5", "space_group": "R-3c", "property": "point defect", "of": {"defect": "Ge vacancy", "site": ["Ge", "18e", 0.3498, 0, 0.25]}, "method": {"name": "HSE06 supercell at one k-point, with the atoms held where r²SCAN left them after a search in PBEsol, and corrected for its size", "program": "VASP 6.6.1, with our DFT code for the band gap and the permittivities, our DFT code for the step to the valence-band top, and pydefect 0.10.1 for the correction", "known_error": "This sort of defect wasn't checked systematically, but donors' levels deeper than 0.1 eV were 0.3 eV from measured ones on average, and anion vacancies' 0.5 eV. Any check of this hybrid's levels against measurement, here or in the notes, used r²SCAN's step from the supercell's highest filled level to the valence-band top. None was repeated with the hybrid's own step, which is used here. That step is calculated in our DFT code, and is taken to be the same in VASP."}, "notes": ["Only the nearest neighbours are listed, so longer bonds may be left out."], "caution": "Some of these results are doubtful; see the notes after them.", "values": {"host_band_gap_eV": 0.83, "stable_charges": null, "transition_levels": [{"charges": "+2/0", "above_valence_band_eV": null, "below_conduction_band_eV": null}, {"charges": "0/-1", "above_valence_band_eV": 0.36, "below_conduction_band_eV": 0.47}, {"charges": "-1/-2", "above_valence_band_eV": 0.44, "below_conduction_band_eV": 0.39}, {"charges": "-2/-3", "above_valence_band_eV": 0.63, "below_conduction_band_eV": 0.2}, {"charges": "-3/-4", "above_valence_band_eV": 0.67, "below_conduction_band_eV": 0.16}]}, "structure": {"cell": {"a": 11.456, "c": 11.665}, "sites": [["Al", "36f", 0.0763, 0.2388, 0.4091], ["Ge", "12c", 0, 0, 0.1435], ["Ge", "18e", 0.3498, 0, 0.25]], "relaxed_in": "r²SCAN", "starting_structure": "a calculated one from the Materials Project"}, "ground_state": {"method": "r²SCAN", "program": "our DFT code", "energy_above_hull_meV_per_atom": 47, "magnetic_order": "none"}, "notes_on_the_results": {"notes": ["Charges from +2 to −4 were calculated, in a supercell of 66 atoms whose images lie 11.5 Å apart. There, at one mean-value k-point, away from Γ, VASP relaxed 19 defect structures with PBEsol, and then, with r²SCAN, the best at each charge that the defect held. A relaxation stops, often at its first step in the second functional, once it is predicted to gain under 4 meV more in the first or 8 meV in the second, and that gain is counted. One that runs out of steps may have up to 50 meV left. The size correction (after Kumagai and Oba) uses a static permittivity of 32 to 49 by axis. Of two sites it is on the one that is lowest at a charge of 0, by 0.29 eV in PBEsol. Its other charges were started only there, and on another site its levels may differ.", "VASP then ran HSE06 on six of the defect's structures and on the perfect cell, with the atoms held. Those are the states that were stable in r²SCAN or might become so, and the hybrid hasn't tested any other charge. The valence-band top is the perfect cell's highest level, moved by HSE06's own step from its k-point to the true top, and the gap of 0.8 eV is HSE06's by our DFT code. The step from the perfect cell's highest filled level to the valence-band top is 0.34 eV, by two HSE06 runs in our DFT code on r²SCAN's structures: the perfect supercell at its one k-point, and the crystal's own cell on a k-mesh. Having only one k-point shifts that level, usually downwards through the exact exchange, and counting the step from it cancels that error.", "A carrier is widely spread in the hybrid. In so small a cell its exchange with itself and the size correction then make its level too deep, so that isn't settled.", "As the Fermi level rises through the gap, the defect's charge seems to go from +2 to 0, then −1, then −2, then −3, then −4. (+2/0) isn't settled, and came out 0.05 eV above the valence-band top and 0.77 eV below the conduction-band bottom. It takes more than one electron at once (negative U), and there the charge +1 lies at most 0.05 eV higher (as 0 with a free hole). (0/−1) lies 0.36 eV above the valence-band top and 0.47 eV below the conduction-band bottom. (−1/−2) lies 0.44 eV above the valence-band top and 0.39 eV below the conduction-band bottom. (−2/−3) lies 0.63 eV above the valence-band top and 0.20 eV below the conduction-band bottom. (−3/−4) lies 0.67 eV above the valence-band top and 0.16 eV below the conduction-band bottom.", "Counting from the valence-band top, the study from r²SCAN's energies, in the same gap, has (0/−1) at 0.37 eV; (−1/−2) at 0.49 eV; (−2/−3) at 0.65 eV; (−3/−4) at 0.77 eV.", "At a charge of 0, its 6 nearest Al (at first 2.55 to 2.63 Å away) move by up to 0.2 Å outwards and 0.6 Å inwards. At a charge of −1, with one unpaired electron and 39% of the atoms' spin on one Ge and two Al, its 6 nearest Al (at first 2.55 to 2.63 Å away) move by up to 0.7 Å inwards. At a charge of −2, one Al atom nearby moves 1.0 Å towards the site, and then has 2 Ge at 2.58 to 2.69 Å and 4 Al at 2.72 to 2.79 Å, while one other Al atom moves 0.7 Å towards the site. At a charge of +2, its 6 nearest Al (at first 2.55 to 2.63 Å away) move by up to 0.2 Å outwards and 0.3 Å inwards. At a charge of −3, with one unpaired electron and 38% of the atoms' spin on two Ge and two Al, one Al atom nearby moves 1.0 Å towards the site, and then has 2 Ge at 2.58 to 2.71 Å and 4 Al at 2.69 to 2.74 Å, while one other Al atom moves 0.8 Å towards the site.", "At a charge of +2 a carrier has a wide orbital, which in so small a cell gains up to 0.10 eV too much by exchange with itself, so it may be bound that much less.", "That near the valence-band top, and at so high a charge, (+2/0) may not lie in the gap at all, given the error of the correction for the cell's size. That near the conduction-band bottom, and at so high a charge, (−2/−3) and (−3/−4) may not lie in the gap at all, given the error of the correction for the cell's size.", "The charges −1, −2 and −3 are stable by 0.10 eV at most, which is within this method's error, so they may not all be stable.", "The remaining notes are on the crystal's structure and ground state.", "At its size, the gap in r²SCAN is typically 20 to 40% too narrow, by our tests, and can be under half the real one."]}, "run_times": {"this_property": ["Our DFT code, r²SCAN single point (22 atoms, 3×3×3 k-mesh): 7 s on 4 vCPUs (AMD EPYC).", "Our DFT code, HSE06 single point with band energies (22 atoms, 54 k-points, bands at 6 k-points): 5.0 min on 16 vCPUs (AMD EPYC).", "Our DFT code, r²SCAN single point with band energies (22 atoms, 54 k-points, bands at 4 k-points): 11 s on 4 vCPUs (AMD EPYC).", "Our DFT code, r²SCAN DFPT Γ-point phonons, permittivity and Born charges with their ground state (22 atoms, 54 k-points, 250-point k-mesh for the density and further k-points of its own for the field's response): 2.5 min on 16 vCPUs (AMD EPYC).", "pydefect, finite-size charge corrections, 26 runs: 2 to 3 s each on 4 vCPUs (AMD EPYC), summing to 63 s.", "Our DFT code, HSE06 single point of the perfect supercell for the step to the valence-band top (66 atoms, 1 k-point): 9 s on 16 vCPUs (Intel Xeon).", "Our DFT code, HSE06 single point with band edges for the step to the valence-band top (22 atoms, 64 k-points): 14 s on 16 vCPUs (Intel Xeon).", "Its runs, timed or not, include those on the perfect crystal, and the semilocal search for the defect's structures."]}}